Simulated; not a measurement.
{"step": "Sc(Me-amd)3* → Sc(CH3NC(CH3)NCH2)(Me-amd)2* + H*", "covered_by": "Al*, 31 in the cell, or 15.3 a nm²", "abbreviations": {"Me-amd": "N,N'-dimethylacetamidinate, C4H9N2"}, "face": "Al₃Sc(111)", "about": "Part of a network of reactions for the thermal atomic layer deposition of Al3Sc on itself. The slab was cut from the crystal at rev-vdW-DF2's lattice (a = 4.094 Å), and is 7.3 Å thick, with its lowest 50% of atoms held and Al and Sc outermost. In rev-vdW-DF2 it had the lowest surface energy of 9 endings of 5 low-index faces that aren't polar, each in its smallest cell, at chemical potentials midway between those of the film's equilibria with its two neighbouring solids. In rev-vdW-DF2's tests of this slab with Cl, CO and an adatom, a finer k-mesh than the energies' moved an energy of adsorption by up to 0.03 eV (2.3%), a wider cell (where the site was the same) by 0.04 eV (2.8%), and more held layers by 0.11 eV (7.6%), where the percentages are of those energies' mean size.", "method": "Plane-wave PAW DFT in our DFT code. rev-vdW-DF2 made the structures and vibrations, from starts that learned potentials proposed, and r²SCAN+rVV10, optB88-vdW and RPBE are single points on those structures. optB88-vdW is close kin to rev-vdW-DF2, so their agreement shows little. RPBE has no dispersion, so it binds large fragments too weakly, to the slab and to each other. A star marks what is adsorbed. Energies are electronic, with no zero-point energy unless they say so. PET-MAD ran with D3 dispersion. The slab is Al84Sc28, with its lowest 56 atoms held, in a cell of 2.03 nm² by 32.5 Å, with a dipole correction. Its k-mesh is 2×2 shifted for structures and 2×2 shifted for energies, which are extrapolated from a Gaussian smearing of 0.2 eV. Each energy had a search for lower electronic states. rev-vdW-DF2's also tested for a magnet, and the other methods have spin only where it found one. In a bond or a structure the slab's atoms are marked (s) and the layer's (l), and z is from the slab's highest atom under the layer alone. Atoms count as bonded within 1.22 times the sum of their covalent radii plus 0.1 Å, and hollows of different stacking aren't told apart. Wavenumbers are with the slab held still, so by the reduced mass the stretch of a bond to one of its atoms is too low, by up to about half where that atom is much the lighter. The layer is held still too, so the stretch of a heavy atom's bond to one of its light atoms can be several times too low. The layer serves as the surface. Its atoms stay near their places in the lowest arrangement found in which all touch the slab, and none of the slab's moves by over about 1.8 Å. Each energy is taken against that layer alone. Whatever the equation names is added to the whole layer. Whether such a layer would form, or last at a process's temperature, isn't tested here. Each reactant and product is at its lowest found, in a cell of its own with the whole layer.", "the_layer_alone_in_rev-vdW-DF2": {"copies_by_their_bonds": {"Al to 2 Al and 1 Sc": 12, "Al to 2 Al": 6, "Al to 1 Al": 6, "Al to 1 Al and 1 Sc": 6, "Al to 1 Sc": 1}, "contacts_of_bonding_length_between_copies": {"Al–Al": 93}}, "search": "The learned potential PET-MAD began 18 scans and 40 guesses with the bonds half made, and refined the lowest. Another search began from a low pose of Sc(Me-amd)3* that DFT had relaxed. DFT tried only the lowest few paths, and a lower one may exist. Moves between sites are taken to be faster than the step.", "known_errors": ["Against 15 barriers of small molecules on Ru, Rh, Ir and NiAl, derived from measurements (three are those of functionals that match molecular beams, one of them RPBE), the mean absolute error was 0.41 eV (46% of the mean size) in rev-vdW-DF2, 0.50 (55%) in r²SCAN+rVV10, 0.35 (39%) in optB88-vdW and 0.16 (18%) in RPBE. On average rev-vdW-DF2 put the 7 from the gas 0.56 eV (77%) too low, the 5 splittings on the surface 0.29 eV (31%) too low and the 3 recombinations 0.28 eV (22%) too high. In rev-vdW-DF2, 29 differences between them of over 0.2 eV (0.87 on average) were 58% off, and 86% had the right sign. So rev-vdW-DF2 missed our pass mark (0.2 eV and 25%, with differences under 50% off and 85% right in sign). RPBE met it. Trends between faces are barely tested. No measured case had a halogen, a precursor or a large ligand, or was on Mo or a silicide.", "In all 26 whole reactions that were checked against tabulated enthalpies (of metal halides, carbonyls and RuO₄), all four methods put the way from the gaseous precursor to the film too far uphill, by a mean 1.6 to 1.9 eV a molecule (47% to 57% of the mean size). Their spread doesn't show this error, and how it's shared among the steps is unknown.", "That check is of clean faces. Among spectators only two values were checked, water's binding among O on Ru and CO's barrier to burning among O on Rh (with 0.44 of a layer, against the measured 0.5), and the mean absolute error was 0.18 eV (20% of the mean size) in rev-vdW-DF2, 0.33 (37%) in r²SCAN+rVV10, 0.18 (21%) in optB88-vdW and 0.27 (30%) in RPBE. These are too few for a pass.", "A lower arrangement may exist. A fragment that is no step's reactant has seldom had such a start.", "Of 161 random states and tops on covered faces, a search twice as long from another seed found one lower by over 0.1 eV for 29 (18%), by 1.12 eV at most, and only a higher one for 25. It found one for 1 of the 2 that had none.", "In 14 random cases with no spin in the narrower cells, VASP's r²SCAN+rVV10 gave the saddles' heights over their two ends within 0.008 eV of this program's on average (1.0% of their mean size), and 0.04 eV at worst."], "outcome": "The top is a saddle that was converged on DFT's forces, with a negative curvature along its mode. DFT relaxations from its two sides gave the structures before and after it. Those could stop at 0.05 eV/Å, so either may be a shelf and no true minimum.", "top_above_the_reactants_eV": {"covered": {"r²SCAN+rVV10": 1.77, "optB88-vdW": 1.51, "RPBE": 1.88}, "clean": {"rev-vdW-DF2": 0.92, "r²SCAN+rVV10": 1.01, "optB88-vdW": 0.97, "RPBE": 1.17}}, "top_above_the_free_molecule_eV": {"covered": {"rev-vdW-DF2": -1.49, "r²SCAN+rVV10": -1.21, "optB88-vdW": -1.92, "RPBE": 1.58, "range": "3.50 eV, 226% of their mean size (0.71 eV without RPBE)", "signs": "differ, but only by RPBE's"}, "clean": {"rev-vdW-DF2": -1.69, "r²SCAN+rVV10": -1.71, "optB88-vdW": -1.81, "RPBE": 1.41}}, "rise_of_the_top_from_the_clean_face_eV": {"r²SCAN+rVV10": 0.51, "optB88-vdW": -0.11, "RPBE": 0.17, "signs": "differ"}, "rates": {"about": "By transition-state theory, at kT/h over the highest in free energy of the top and the two sides, with no tunnelling, diffusion or count of equivalent paths. Where two fragments meet, a constant is per site, and is to be multiplied by both coverages. The adsorbate's atoms vibrate harmonically on a rigid slab, with imaginary modes and those under 50 cm⁻¹ raised to that, which understates the entropy of what is loosely bound. They leave out the layer's own vibrations and the entropy of its arrangements. The products apart have no energy here, so no rise to them is counted.", "°C": [200, 300, 400], "forward": {"rev-vdW-DF2_zero_point_change_to_the_top_eV": -0.21, "rev-vdW-DF2_prefactor_over_the_top_at_300_°C_per_s": "8.6e+11", "log10_rate_constant_per_s": {"rev-vdW-DF2": [-3.0, -0.3], "r²SCAN+rVV10": [-4.8, -1.8, 0.3], "optB88-vdW": [-2.0, 0.5, 2.3], "RPBE": [-6.0, -2.8, -0.5], "range_without_RPBE": [2.8, 2.3, 2.0]}}, "from_the_gas": {"about": "Of an ideal gas that is trapped at every collision, and then either leaves or takes this step, on 15 sites a nm².", "collisions_per_site_and_s_at_10_Pa": [4700.0, 4200.0, 3900.0], "log10_chance_per_collision": {"rev-vdW-DF2": [0.0, 0.0, 0.0], "r²SCAN+rVV10": [0.0, 0.0, -0.5], "optB88-vdW": [0.0, 0.0, 0.0], "RPBE": [-26.0, -23.2, -21.1], "range": [26.0, 23.2, 21.1], "range_without_RPBE": [0.0, 0.0, 0.5]}}}, "in_rev-vdW-DF2": {"apart": {"Sc(Me-amd)3*": "Sc to 3 Al; N to 1 Al (×2)"}, "along_the_path": {"before": {"eV_against_the_top_on_the_structures_mesh": -1.58, "parting_C43–H44_Å": 1.1, "bonded": "Sc to 3 Al; N to 1 Al (×2)"}, "top": {"eV_against_the_top_on_the_structures_mesh": 0.0, "parting_C43–H44_Å": 1.92, "bonded": "Sc to 3 Al; N to 1 Al (×3); H to 1 Al"}, "after": {"eV_against_the_top_on_the_structures_mesh": -0.21, "parting_C43–H44_Å": 2.85, "bonded": "Sc to 5 Al; N to 1 Al (×3); H to 1 Al"}}, "at_the_top": {"bonds_to_the_slab_Å": {"Sc1–Al(l)": [3.09, 3.21, 3.25], "N6–Al(l)": [2.22], "N12–Al(l)": [1.96], "N36–Al(l)": [1.97], "H44–Al(l)": [1.68]}, "own_bonds_Å": {"Sc1–N6": 2.45, "C2–N6": 1.47, "Sc1–C7": 2.72, "N6–C7": 1.34, "C7–C8": 1.5, "Sc1–N12": 2.6, "C7–N12": 1.35, "N12–C13": 1.47, "Sc1–N21": 2.22, "C17–N21": 1.45, "Sc1–C22": 2.62, "N21–C22": 1.33, "C22–C23": 1.51, "Sc1–N27": 2.17, "C22–N27": 1.34, "N27–C28": 1.44, "Sc1–N36": 2.32, "C32–N36": 1.47, "Sc1–C37": 2.75, "N36–C37": 1.41, "C37–C38": 1.49, "Sc1–N42": 2.31, "C37–N42": 1.34, "N42–C43": 1.34}, "bader_charge_e": -1.28, "bader_charges_e": {"Sc1": 1.82, "C2": 0.31, "N6": -1.31, "C7": 0.95, "C8": 0.02, "N12": -1.38, "C13": 0.31, "C17": 0.35, "N21": -1.2, "C22": 0.99, "C23": 0.0, "N27": -1.19, "C28": 0.36, "C32": 0.32, "N36": -1.38, "C37": 0.82, "C38": 0.01, "N42": -1.28, "C43": 0.45}, "work_function_eV": {"the_layer_alone": 4.22, "with_it": 2.94}, "moment_of_the_cell_μB": 0.62, "wavenumbers_cm-1": "557i 40 50 51 58 69 76 82 87 91 97 102 122 126 135 140 152 154 155 161 175 179 198 205 213 230 238 247 256 260 266 278 283 294 313 332 338 345 354 363 404 425 440 493 516 520 543 548 551 570 575 578 710 734 767 786 792 936 941 944 977 997 1003 1020 1034 1052 1076 1080 1088 1090 1093 1104 1105 1109 1129 1130 1141 1146 1192 1235 1276 1337 1341 1346 1356 1359 1370 1374 1389 1395 1400 1408 1410 1413 1416 1419 1423 1426 1432 1434 1437 1439 1440 1442 1445 1448 1452 1455 1466 1470 1475 1518 2861 2869 2883 2899 2906 2912 2914 2914 2937 2947 2949 2953 2961 2977 2979 2985 2999 3006 3007 3010 3015 3022 3048 3052 3087 3188", "structure_Å": "Sc1 0.00 0.00 5.14; C2 -1.05 -3.30 5.43; H3 -1.86 -4.04 5.30; H4 -0.19 -3.63 4.82; H5 -0.72 -3.29 6.48; N6 -1.45 -1.97 4.96; C7 -2.33 -1.28 5.72; C8 -3.02 -1.86 6.91; H9 -2.96 -1.18 7.77; H10 -4.09 -1.97 6.66; H11 -2.63 -2.83 7.20; N12 -2.60 -0.02 5.32; C13 -3.50 0.79 6.15; H14 -3.69 1.74 5.64; H15 -4.48 0.29 6.27; H16 -3.07 1.00 7.14; C17 2.38 -2.49 5.90; H18 3.29 -2.26 6.49; H19 2.67 -2.52 4.84; H20 2.05 -3.51 6.18; N21 1.33 -1.51 6.08; C22 0.95 -1.14 7.30; C23 1.57 -1.70 8.55; H24 0.97 -1.47 9.44; H25 1.68 -2.79 8.47; H26 2.58 -1.28 8.70; N27 -0.02 -0.21 7.30; C28 -0.44 0.46 8.51; H29 -1.01 1.36 8.24; H30 -1.10 -0.16 9.15; H31 0.41 0.79 9.14; C32 3.13 1.03 5.81; H33 2.92 0.89 6.88; H34 3.57 0.11 5.40; H35 3.89 1.83 5.70; N36 1.90 1.34 5.07; C37 1.18 2.46 5.53; C38 1.84 3.72 5.98; H39 1.85 3.80 7.09; H40 1.29 4.59 5.60; H41 2.87 3.78 5.62; N42 -0.15 2.26 5.56; C43 -1.00 3.18 6.05; H44 -1.47 4.59 4.83; H45 -2.05 2.92 6.11; H46 -0.64 4.01 6.67; Al(l) -2.66 0.40 3.40; Al(l) -0.33 0.53 2.12; Al(l) 2.13 1.39 3.11; Al(l) -1.63 -1.93 2.75; Al(l) -1.71 5.06 3.24"}}, "notes": ["Sc(Me-amd)3* is bound differently on the clean face (Sc to 3 Al and 1 Sc; N to 1 Sc (×2); N to 1 Al), so the two faces' values are of unlike states.", "Sc(Me-amd)3* is taken as it lands from the gas, with no full bond from its Sc to the slab. A form with one may be much lower, and may be the one in which it lands on another face."], "doubts": ["Some of these results are doubtful; see the notes after them."], "notes_on_the_results": {"doubts": ["Sc(Me-amd)3* moves distant atoms of the slab or the layer by up to 0.85 Å, so its energy may include a change of the face itself.", "The top moves distant atoms of the slab or the layer by up to 0.45 Å, so its energy may include a change of the face itself."]}, "run_times": ["a search for a fragment's layers with the learned potential PET-MAD (147 atoms): 6,110 s on 16 vCPUs (AMD EPYC).", "anneals by molecular dynamics, and relaxations with a learned potential, and not DFT, 2 runs (143 to 144 atoms): 109 to 143 s each on one shared H100.", "relaxations with a learned potential, and not DFT, 2 runs (143 to 144 atoms): 2 s each on one shared H100.", "rev-vdW-DF2 relaxation of a slab in our DFT code, 8 runs (143 to 144 atoms): 79 to 552 s each on 16 vCPUs (AMD EPYC, Intel Xeon).", "rev-vdW-DF2 single point on a slab in our DFT code, with a search for lower electronic states, 4 runs (143 to 189 atoms): 164 to 1,890 s each on 16 vCPUs (AMD EPYC, Intel Xeon).", "a search for a fragment's poses with the learned potential PET-MAD (189 atoms): 4,250 s on 16 vCPUs (AMD EPYC).", "a search for a step's saddles with the learned potential PET-MAD, 2 runs (189 atoms): 1,880 to 5,245 s each on 16 vCPUs (AMD EPYC, Intel Xeon).", "rev-vdW-DF2 search for a saddle and its ends in our DFT code, with the learned potential PET-MAD choosing the steps, 2 runs (189 atoms): 2,097 to 5,276 s each on 16 vCPUs (AMD EPYC, Intel Xeon).", "r²SCAN+rVV10 single point on a slab in our DFT code, with a search for lower electronic states, 2 runs (143 to 189 atoms): 171 to 440 s each on 16 vCPUs (AMD EPYC).", "optB88-vdW single point on a slab in our DFT code, with a search for lower electronic states, 2 runs (143 to 189 atoms): 134 to 804 s each on 16 vCPUs (Intel Xeon).", "RPBE single point on a slab in our DFT code, with a search for lower electronic states, 2 runs (143 to 189 atoms): 57 to 257 s each on 16 vCPUs (AMD EPYC).", "rev-vdW-DF2 force constants of an adsorbate by finite differences in our DFT code, 8 runs (189 atoms): 917 to 2,274 s each on 16 vCPUs (AMD EPYC, Intel Xeon)."]}